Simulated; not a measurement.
{"formula": "Ba3Pd2PaO9", "space_group": "P-3m1", "property": "relaxed structure and formation energy", "method": {"name": "r²SCAN", "program": "dft", "known_error": "On compounds of Pa to Cm in our tests, with or without rVV10, it missed over 50 measured formation enthalpies by 0.07 to 0.08 eV per atom and 147 volumes by 2.2% on average. Its competing phases and elements may have used any of our builds. Put on one zero, their energies agreed within 0.13 meV per atom in nine of ten, but about one magnetic run in fifty ended in another state."}, "notes": ["A learned potential took the relaxation's first steps, and DFT finished it. No distortion of lower symmetry was looked for, except any that an order of spins or orbitals brings, so the crystal may be unstable against one.", "The values with spin–orbit coupling rest on a further run, with no atom moved and the spins started along c. All the others leave it out. With Pa to Cm we haven't tested the coupling's effect on the formation energy against measurement, and it can differ much between functionals and between programs.", "The hull is built from a list of measured and predicted phases of these elements, in the same method. Most of those were relaxed by a learned potential and then loosely by DFT, which in a few left the potential's cell as it was.", "In our tests the cohesive energies of 22 transition metals missed by 0.4 eV per atom on average, and a compound carries its elements' errors in proportion.", "In our tests the cohesive energies of Th to Cm missed by up to 1 eV per atom.", "The states at the Fermi level are averaged over about 0.1 eV.", "A label such as Ba1 counts that element's sites, in the structure's order.", "The formation energy is relative to bcc Ba, fcc Pd (ferromagnetic in r²SCAN, unlike the real metal; the moments lower that metal by about 10 meV per Pd atom), tetragonal Pa and O₂ molecules.", "Our list of phases has no other structure of this formula, so none was compared.", "Few compounds of Pa have been made, so a missing competing phase is likelier than usual.", "Protactinium has no stable isotope, so this crystal is radioactive.", "Without a U, r²SCAN can turn an insulating oxide or halide with moments into a metal.", "r²SCAN can give a metal moments that are too large, or that the real one lacks, and can choose the wrong order."], "caution": "Some of these results are doubtful; see the notes after them.", "structure": {"cell": {"a": 5.865, "c": 7.319}, "sites": [["Ba", "1a", 0, 0, 0], ["Ba", "2d", "1/3", "2/3", 0.2961], ["Pd", "2d", "1/3", "2/3", 0.8358], ["Pa", "1b", 0, 0, 0.5], ["O", "3e", 0.5, 0, 0], ["O", "6i", 0.1694, 0.8306, 0.6734]], "relaxed_in": "r²SCAN", "before_relaxation": {"source": "a calculated one from the Alexandria database", "space_group": "P-3m1", "cell": {"a": 5.936, "c": 7.405}, "sites": [["Ba", "1a", 0, 0, 0], ["Ba", "2d", "1/3", "2/3", 0.2948], ["Pd", "2d", "1/3", "2/3", 0.8342], ["Pa", "1b", 0, 0, 0.5], ["O", "3e", 0.5, 0, 0], ["O", "6i", 0.1683, 0.8317, 0.6712]]}}, "values": {"formation_energy_eV_per_atom": -2.387, "energy_above_hull_meV_per_atom": 46, "cohesive_energy_eV_per_atom": 5.47, "band_gap_eV": 0.0, "states_at_fermi_level_per_eV_per_atom": 0.15, "unenhanced_sommerfeld_coefficient_mJ_per_K2_per_mol_of_atoms": 0.35, "density_g_per_cm3": 7.62, "volume_Å3_per_atom": 14.53, "magnetic_order": "antiferromagnetic", "kind_of_order_is_decided_in_this_method": true, "net_moment_μB_per_formula_unit": 0.0, "formation_energy_with_spin_orbit_eV_per_atom": -2.401, "band_gap_with_spin_orbit_eV": 0.0, "states_at_fermi_level_with_spin_orbit_per_eV_per_atom": 0.15, "dimensions_of_bonding": 3, "is_polar": false, "nearest_neighbours_Å": {"Pd–O": 2.05, "Pa–O": 2.14, "Ba–O": 2.75}, "neighbours": {"Ba1": "12 O (6 at 2.93 and 6 at 2.95 Å) [BaO₁₂ cuboctahedron]", "Ba2": "12 O (3 at 2.75, 6 at 2.94 and 3 at 3.22 Å) [BaO₁₂ cuboctahedron]", "Pd": "6 O (3 at 2.05 and 3 at 2.08 Å) [PdO₆ octahedron]", "Pa": "6 O at 2.14 Å [PaO₆ octahedron]", "O1": "2 Pd at 2.08 Å (180° apart) and 4 Ba (2 at 2.75 and 2 at 2.93 Å)", "O2": "1 Pd at 2.05 Å, 1 Pa at 2.14 Å and 4 Ba (2 at 2.94, 1 at 2.95 and 1 at 3.22 Å)"}, "shortest_distances_of_other_pairs_Å": {"Ba–Pd": 3.37, "Ba–Pa": 3.66}, "lowest_mixture_of_other_formulas": [{"formula": "Ba2Pa2O7", "space_group": "Imma", "share_of_atoms": 0.367, "formation_energy_eV_per_atom": -3.695, "structure_is_by_analogy": true}, {"formula": "BaPdO3", "space_group": "P6_3cm", "share_of_atoms": 0.333, "formation_energy_eV_per_atom": -1.664, "structure_is_by_analogy": true}, {"formula": "Ba4Pd3O9", "space_group": "P1", "share_of_atoms": 0.267, "formation_energy_eV_per_atom": -1.891, "structure_is_by_analogy": true}, {"formula": "PdO", "space_group": "P4_2/mmc", "share_of_atoms": 0.033, "formation_energy_eV_per_atom": -0.586, "structure_is_from": "the Materials Project"}], "energy_above_that_mixture_meV_per_atom": 46}, "notes_on_the_results": {"notes": ["Through its 12 O, Ba1 shares faces with 6 Ba, 6 Pd and 2 Pa, and corners with 12 Ba. Through its 12 O, Ba2 shares faces with 6 Ba, 5 Pd and 3 Pa, and corners with 12 Ba. Through its 6 O, Pd shares faces with 8 Ba, and corners with 3 Pd (Pd–O–Pd 180°) and 3 Pa. Through its 6 O, Pa shares faces with 8 Ba, and corners with 6 Pd.", "The Pd ions lie on a symmetry axis and, by a rough count from the net moment, may have their d level partly filled, and no run started from a Jahn–Teller distortion that alternates from ion to ion. So r²SCAN could have missed a gap that needs such a distortion, or an order of the orbitals or charges."]}, "run_times": {"relaxation_and_ground_state": ["The learned potential PET-MAD, first guess at the structure, which DFT may not use (15 atoms): 11 s on 4 vCPUs (AMD EPYC).", "r²SCAN single point, 4 runs (15 atoms): from 14 s (100 k-points, light settings) to 27 s (144 k-points, spin-polarised, light settings) on 4 vCPUs (Intel Xeon), summing to 82 s.", "r²SCAN single point, 6 runs (spin-polarised): from 14 s (30 atoms, 50 k-points, light settings) to 57 s (30 atoms, 243 k-points) on 16 vCPUs (Intel Xeon), summing to 3.6 min.", "r²SCAN relaxation (15 atoms, 240 k-points, spin-polarised, 5 steps): 37 s on 16 vCPUs (Intel Xeon).", "r²SCAN single point (15 atoms, 100 k-points, spin-polarised, light settings): 2.4 min on 4 vCPUs (Intel Xeon).", "r²SCAN single point, 3 runs (30 atoms, spin-polarised, light settings): from 25 s (50 k-points) to 61 s (72 k-points) on 16 vCPUs (Intel Xeon), summing to 2.3 min.", "r²SCAN single point with band energies (30 atoms, 243 k-points, bands at 99 k-points, spin-polarised): 1.8 min on 16 vCPUs (Intel Xeon).", "r²SCAN single point with density of states (30 atoms, 50 k-points, 400-point k-mesh for the density of states, spin-polarised): 72 s on 16 vCPUs (Intel Xeon).", "r²SCAN+SOC single point with density of states (30 atoms, 50 k-points, 400-point k-mesh for the density of states): 2.5 min on 16 vCPUs (Intel Xeon).", "Together these used 3.5 vCPU-hours."]}}